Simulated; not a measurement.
{"formula": "Zr2AuAl", "space_group": "I4/mmm", "property": "Mössbauer parameters", "of": {"nucleus": "197Au"}, "method": {"name": "r²SCAN", "program": "dft", "known_error": "Those of linear gold(I) were 11 to 38% too small, and those of square-planar gold(III) up to 1.9 mm/s off, most of all where the measured one is near zero."}, "notes": ["Spin–orbit coupling is left out, which can move the gradients at and beside Au. In our tests it moved some heavy elements' by next to nothing, and Bi's in Bi₂Se₃ by over half.", "The line was fitted to shifts from −1.47 to +2.45 mm/s, so one outside that range may be further off."], "structure": {"cell": {"a": 4.283, "c": 8.393}, "sites": [["Zr", "4d", 0, 0.5, 0.25], ["Au", "2a", 0, 0, 0], ["Al", "2b", 0, 0, 0.5]], "relaxed_in": "r²SCAN", "starting_structure": "a calculated one from the Alexandria database"}, "values": {"sites": {"Au": {"isomer_shift_mm_per_s": null, "quadrupole_splitting_mm_per_s": -0.67, "Vzz_1e21_V_per_m2": -6.35, "asymmetry": 0, "Vzz_axis": "along c"}}}, "ground_state": {"method": "r²SCAN", "program": "dft", "energy_above_hull_meV_per_atom": 80, "magnetic_order": "none"}, "notes_on_the_results": {"notes": ["The parameters are for atoms at rest. Velocities are for the γ ray of 77.3 keV. The splitting has the sign of eQVzz, for the ground level's tabulated quadrupole moment Q of +547 mb (Stone, IAEA, INDC(NDS)-0833, 2021).", "At Au the isomer shift comes out as +4.39 mm/s.", "By Löwdin's projections in the DFT code, Au's d orbitals hold 9.49 electrons, and dxy + dx²−y² − (dxz + dyz)/2 − dz² is +0.03, with z along the axis of Vzz. These counts move charge from anions to cations, so they compare only between sites with like neighbours, and to about 0.03 electron. A positive imbalance makes Vzz more positive, but uneven p orbitals, which aren't counted, often outweigh it.", "The isomer shift is against a source in Pt, from the density at the nucleus by a straight line that is fitted to the measured shifts of 12 sites. It misses those by nearly a fifth of their range, so the shift isn't given as a value."]}, "run_times": {"this_property": ["r²SCAN single point with electric field gradients (4 atoms, 16,000 k-points): 1.7 min on 4 vCPUs (Intel Xeon).", "r²SCAN single point with electric field gradients on a coarser k-mesh as a check (4 atoms, 5,488 k-points): 34 s on 4 vCPUs (Intel Xeon).", "r²SCAN single point (4 atoms, 3,200 k-points): 20 s on 4 vCPUs (Intel Xeon).", "Together these used 11 vCPU-minutes."]}}